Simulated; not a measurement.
{"formula": "LaTi0.375Y0.625O3", "space_group": "Pnma", "property": "random alloy", "of": {"alloy": "LaTi1-xYxO3", "x": 0.625}, "method": {"name": "r²SCAN+U (U = 1.4 eV on Ti) on a special quasirandom cell of 80 atoms, at 0 K and without the entropy of mixing; the gap is HSE06's without spin–orbit coupling, from that cell's highest filled level to its lowest empty one", "program": "The DFT code, and icet 4.0 for the arrangement", "known_error": "In our tests on seven magnetic oxides of Ti or V, HSE06's gap was 0.9 to 2.2 eV wider than the measured one."}, "notes": ["The gap is that of one small arrangement, whose outermost levels may lie on a few atoms, so it can differ in a larger cell.", "HSE06 can hold up the moments of an open d shell, and open a false gap in a compound that is really a metal, or make a real gap far too wide.", "r²SCAN+U can choose the wrong magnetic order for an end member, or give one to a crystal that really has none.", "The distances are means over each shared site's 6 nearest atoms."], "caution": "Some of these results are doubtful; see the notes after them.", "structure": {"cell": {"a": 5.971, "b": 8.279, "c": 5.783}, "sites": [["La", "4c", 0.0529, 0.25, 0.4856], [{"Ti": 0.375, "Y": 0.625}, "4a", 0, 0, 0], ["O", "4c", 0.4552, 0.25, 0.6164], ["O", "8d", 0.1959, 0.5602, 0.6982]], "relaxed_in": "r²SCAN+U", "starting_structure": "one between the relaxed LaTiO3 and LaYO3, both begun in the structure of LaTiO3, which is a measured one from the Crystallography Open Database"}, "values": {"band_gap_eV": 2.58, "mixing_energy_meV_per_atom": 26.1, "interaction_parameter_eV_per_shared_site": 0.556, "formation_energy_eV_per_atom": -3.721, "net_spin_moment_μB_per_atom": 0.0, "mean_sizes_of_spin_moments_in_atomic_spheres_μB": {"Ti": 0.68}, "density_g_per_cm3": 6.05, "volume_Å3_per_atom": 14.29, "volume_above_vegards_law_percent": 0.4, "mean_nearest_neighbour_distances_Å": {"Ti–O": 2.1, "Y–O": 2.24}}, "ground_state": {"method": "r²SCAN+U", "program": "dft", "energy_above_hull_meV_per_atom": 36}, "notes_on_the_results": {"notes": ["LaYO3 keeps this space group, but differs much from LaTiO3 in its atoms' places or its cell's shape, and the mixing energy and Vegard's law are taken from that form.", "Among measured and predicted phases the hull is of LaTiO3 (Pnma), La2O3 (P-3m1) and Y2O3 (Ia-3), and lies 10 meV per atom below those end members.", "The cell's spins were started in the antiferromagnetic order that was found for LaTiO3, with its ions' orbitals filled as in the end members. No other start was tried, so a lower state may exist, and a real alloy's spins may be disordered. The mixing energy is taken from each end member's own lowest state, which for LaYO3 has no moments.", "The search for the arrangement kept half of the Y atoms on the sites of each direction of spin, as a random alloy has them on average. The cell is partly ordered, since its pairs' correlations miss a random alloy's by up to 0.56, so its mixing energy may differ from a random alloy's.", "A U can give moments to a compound with one d electron that really has none, as it does the metal SrVO₃, and VO₂, whose ions really pair. An end member here has similarly small moments, so the alloy's values may share that doubt.", "The structure is the supercell's average, in LaTiO3's symmetry, and the atoms lie up to 0.28 Å from its sites. A learned potential took the relaxation's first steps, and DFT finished it.", "The formation energy is relative to double hcp La, Ti's fitted energy, hcp Y (ferromagnetic in r²SCAN, unlike the real metal; the moments lower that metal by about 40 meV per Y atom) and O₂'s fitted energy."]}, "run_times": {"this_property": ["r²SCAN+U single point, 11 runs (20 atoms): from 8 s (72 k-points, light settings) to 18 s (90 k-points, spin-polarised, light settings) on 4 vCPUs (AMD EPYC), summing to 2.7 min.", "r²SCAN+U single point, 20 runs (spin-polarised): from 9 s (20 atoms, 72 k-points, light settings) to 35 s (20 atoms, 150 k-points) on 16 vCPUs (AMD EPYC), summing to 6.9 min.", "r²SCAN+U single point (80 atoms, 60 k-points, spin-polarised): 12 min on 32 vCPUs (Intel Xeon).", "r²SCAN+U search for the lowest filling of the orbitals, 2 runs (20 atoms, 18 k-points, spin-polarised, light settings): 11 to 94 s each on 4 vCPUs (AMD EPYC).", "r²SCAN+U relaxation, 4 runs (spin-polarised): from 22 s (20 atoms, 36 k-points, 8 steps) to 5.8 min (80 atoms, 12 k-points, 7 steps) on 16 vCPUs, summing to 7.5 min.", "r²SCAN+U single point with band energies, 2 runs (20 atoms, 150 k-points, spin-polarised): 21 s (bands at 43 k-points) and 26 s (bands at 96 k-points) on 16 vCPUs (AMD EPYC).", "r²SCAN+U single point with band energies, 2 runs (80 atoms, 60 k-points, spin-polarised): 10 min (bands at 50 k-points) and 16 min (bands at 23 k-points) on 32 vCPUs (Intel Xeon).", "The learned potential PET-MAD, first guess at the structure, which DFT may not use (20 atoms): 13 s on 4 vCPUs (AMD EPYC).", "r²SCAN single point, 3 runs (20 atoms): from 15 s (36 k-points, spin-polarised) to 22 s (144 k-points) on 4 vCPUs (AMD EPYC), summing to 55 s.", "r²SCAN relaxation (20 atoms, 36 k-points, 6 steps): 8 s on 16 vCPUs (AMD EPYC).", "r²SCAN relaxation (20 atoms, 24 k-points, 6 steps): 21 s on 4 vCPUs (AMD EPYC).", "r²SCAN single point with band energies, 3 runs (20 atoms, 144 k-points): from 10 s (bands at 15 k-points) to 17 s (bands at 73 k-points) on 16 vCPUs (AMD EPYC), summing to 38 s.", "The learned potential PET-OMat, relaxations of the shaken end members, with the choice of their supercell (80 atoms): 22 s on 4 vCPUs (Intel Xeon).", "icet and the learned potential PET-OMat, search for a special quasirandom structure, and its relaxation to start DFT from, 2 runs (80 atoms): 29 to 73 s each on 4 vCPUs.", "r²SCAN+U relaxation, unconverged (80 atoms, 12 k-points, spin-polarised, 6 steps): 13 min on 16 vCPUs (Intel Xeon).", "HSE06 single point with band energies (80 atoms, 4 k-points, bands at 2 k-points, spin-polarised): 5.1 min on 32 vCPUs (Intel Xeon).", "Together these used 31 vCPU-hours.", "Its runs, timed or not, include those on its pure end members."]}}